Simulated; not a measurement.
{"formula": "Co2As2O7", "space_group": "Cm", "property": "lattice thermal conductivity", "of": {"temperature_K": 300}, "method": {"name": "the phonons' Boltzmann equation by relaxation times, with three-phonon and isotope scattering but none by spins, and wave-like tunnelling between branches, on forces from r²SCAN+U", "program": "The DFT code and phono3py 4.13, with our own scripts for the force constants", "known_error": "In our tests near 300 K, some in PBEsol, crystals that were too anharmonic for this method or had imaginary modes came out at 0.3 to 4 times the measured value."}, "notes": ["The crystal is taken as perfectly ordered, and any mixing of its elements on one kind of site, as in a solid solution, would usually lower the conductivity, and greatly if their masses differ widely.", "The forces are those of the antiferromagnetic state that was calculated, at 0 K. Heat that the spins carry is left out, and so is their scattering of phonons. That scattering would lower the lattice's part, above all where the spins are disordered. In our test at 300 K, MnF₂, MnO and MnTe, and NiO and Fe₂O₃ with a U, came out at 0.7 to 1.4 times their measured conductivities, but Cr₂O₃ at 3.4 times.", "An element's sites are numbered in the order in which the structure lists them.", "Wavevectors q are in the reciprocal axes of the conventional cell.", "The remaining notes are on the crystal's structure and ground state.", "In our tests on oxides, the gap in r²SCAN with a U missed measured ones by 0.5 eV on average, and was about as often too wide as too narrow.", "r²SCAN+U can choose the wrong magnetic order, or give one to a crystal that really has none."], "caution": "Some of these results are doubtful; see the notes after them.", "values": {"conductivity_W_per_m_K": null}, "structure": {"cell": {"a": 6.539, "b": 8.54, "c": 4.79, "beta": 102.24}, "sites": [["Co", "4b", 0, 0.1922, 0], ["As", "2a", 0.252, 0, 0.6052], ["As", "2a", 0.7212, 0, 0.4146], ["O", "2a", 0.1162, 0, 0.2645], ["O", "2a", 0.5135, 0, 0.5775], ["O", "2a", 0.9117, 0, 0.715], ["O", "4b", 0.2248, 0.3377, 0.2201], ["O", "4b", 0.2534, 0.168, 0.7908]], "relaxed_in": "r²SCAN+U (U = 2.3 eV on Co)", "starting_structure": "a calculated one from the Materials Project"}, "ground_state": {"method": "r²SCAN+U", "program": "dft", "energy_above_hull_meV_per_atom": 19, "magnetic_order": "antiferromagnetic"}, "notes_on_the_results": {"notes": ["Those differ slightly, which adds to the error of any difference between the runs, and can by itself fail a check.", "The conductivity isn't settled, since the fitted force constants give imaginary phonons, among them one of 24i cm⁻¹ at q = (1/3, 0, 1/4) (in the Brillouin zone of Cm), with 74% of its kinetic energy on O (56% on O2) and 16% on As (11% on As1), so the crystal may be unstable at 0 K in this method, though the error from the fit or the k-points can be as large in a soft mode.", "With the imaginary modes simply left out, phono3py gives 1.1 W/(m K) at 300 K, as a mean over directions, with principal values from 1.0 to 1.2. That is by relaxation times and tunnelling, and without four-phonon scattering. It may be far off, and counts as no value. In our test in DFT, five real crystals with modes of up to 110i cm⁻¹ came out at 0.3 to 1.9 times their measured conductivities.", "A separate calculation of its harmonic spectrum, by frozen waves, found no imaginary mode at its own wavevectors.", "The remaining notes are on the crystal's structure and ground state.", "The crystal's relaxation began in space group P1 with 11 atoms in the primitive cell, and ended within 0.03 Å of the higher symmetry of space group Cm.", "Another structure of this formula, a measured one (COD 2104872) in space group P-1, lies 6 meV per atom below the crystal."]}, "run_times": {"this_property": ["Drawing of randomly displaced supercells: 2 s on 4 vCPUs (Intel Xeon).", "r²SCAN+U single point, 70 runs (spin-polarised): from 25 s (66 atoms, 4 k-points) to 16 min (110 atoms, 2×2×2 k-mesh) on 16 vCPUs, summing to 5.4 h.", "r²SCAN+U single point, with its SCF unconverged, 3 runs (110 atoms, spin-polarised): from 8.7 min (4 k-points) to 35 min (2×2×2 k-mesh) on 16 vCPUs, summing to 70 min.", "r²SCAN+U single point, 3 runs (110 atoms, spin-polarised): from 32 min (4 k-points) to 69 min (2×2×2 k-mesh) on 32 vCPUs (Intel Xeon), summing to 2.5 h.", "r²SCAN+U single point (66 atoms, 4 k-points, spin-polarised): 17 min on 16 vCPUs (Intel Xeon).", "PBEsol+U single point, 4 runs (22 atoms, spin-polarised): from 27 s (24 k-points, light settings) to 70 s (40 k-points) on 4 vCPUs (Intel Xeon), summing to 3.0 min.", "PBEsol+U search for the lowest filling of the orbitals, 2 runs (22 atoms, 12 k-points, spin-polarised, light settings): 41 s to 2.2 min each on 4 vCPUs (Intel Xeon).", "PBEsol+U relaxation, 2 runs (22 atoms, spin-polarised): 56 s (168 k-points, 2 steps) and 60 s (40 k-points, 9 steps) on 16 vCPUs (Intel Xeon).", "PBEsol+U single point with band energies, 2 runs (22 atoms, 168 k-points, spin-polarised): 30 s (bands at 29 k-points) and 1.8 min (bands at 143 k-points) on 16 vCPUs.", "PBEsol+U DFPT permittivity and Born charges with their ground state (22 atoms, 75 k-points, 144-point k-mesh for the field's response in a reduced basis, spin-polarised): 13 min on 16 vCPUs (Intel Xeon).", "phono3py, harmonic phonons, after a fit of force constants to given forces (11 atoms, 770 q-points): 2.5 min on 16 vCPUs (AMD EPYC).", "phono3py, phonon Boltzmann transport by relaxation times with three-phonon scattering, after a fit of force constants to given forces (11 atoms, 770 q-points): 4.9 min on 16 vCPUs (AMD EPYC).", "Together these used 196 vCPU-hours."]}}